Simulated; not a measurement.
{"material": "amorphous B₀.₅Si₀.₅O₀.₃₉N₀.₉₁ on GaN", "family": "amorphous insulators on GaN and silicon carbide", "design": {"channel": "GaN", "host": "Si", "guest": "B", "share": 0.5, "nitrogen": 0.7}, "what": "one periodic stack of amorphous B₀.₅Si₀.₅O₀.₃₉N₀.₉₁ and GaN(0001), with two interfaces", "formula": "Ga120B31H18N181O26Si31", "method": "Quenched from the melt with the learned potential PET-MAD, and partly relaxed in r²SCAN with the channel's inner planes held. The barriers use this stack's line-up, HSE06 edges for the channel, and dielectric-dependent PBE0 edges for the vibrating glass. The channel is two mirrored halves, whose backs are capped with hydrogen and face each other across a gap.", "check_against_measurements": {"summary": "Barriers for holes were compared with 18 photoemission values from three groups, mostly of simple oxides on GaN. A change of insulator within one group's values was 0.63 eV off, against 1.03 eV for predicting no change, but among the metal oxides alone it was hardly better than predicting no change. Barriers for electrons failed the same check (1.6 eV off, no better than no change), and oxynitrides, the interface's own dipole and the other properties are unchecked.", "properties": {"barrier for holes": {"bar": "missed, with an error in a change of 0.63 eV, where 0.5 was allowed and predicting no change gives 1.03", "least_change_taken_as_resolved": "0.65 eV"}}, "failed": {"barrier for electrons": "an error in a change of 1.63 eV, against a bar of 0.50 and 1.60 for predicting no change"}}, "known_limit": "Against 12 measured cases on GaN and SiC, ten of this method's conduction edges were within about 0.8 eV, as often high as low. MgO's was about 3 eV too low, and that of an oxide of Al and Ti 1.5 eV too high. So a change in the barrier for electrons between insulators was no better than predicting none.", "caveats": ["By our own rule, a cell is partly crystallised if its cations' strongest Bragg peak is over half a perfect crystal's. Glassy ones have 0.15 to 0.4 of it, and some lie between.", "The hybrid's gaps of these glasses can miss those of real films by about 2 eV either way. Silica's is 9.9 eV against a measured 8.9 (Afanas'ev and Stesmans, 2000), and MgO's barriers on GaN are 2.3 eV for holes and 0.1 for electrons, against a measured 1.2 and 2.8 (Supardan and colleagues, 2019)."], "against_photoemission": "This very pair wasn't compared. In the check's Si₃N₄ on GaN, the barrier for holes is 0.53 eV above one group's measured value. Nitrogen moves the valence edge, and this design may miss by another amount.", "quench_ps": 13.8, "partly_crystallised": false, "strongest_bragg_peak_of_the_cations": 0.13, "barriers_ev": {"electrons": 3.112, "holes": -0.045}, "r2scan_gap_at_one_k_point_ev": 0.688, "largest_force_left_ev_angstrom": 0.102, "structure_from_learned_potential": {"lattice_angstrom": [[9.567, 5.524, 0.0], [-9.567, 5.524, 0.0], [0.0, 0.0, 46.978]], "sites_fractional": [["Ga", 0.0123, 0.5035, 0.595], ["Ga", 0.1767, 0.8351, 0.5967], ["Ga", 0.0028, 0.9918, 0.599], ["Ga", 0.1736, 0.3296, 0.5925], ["Ga", 0.3412, 0.6694, 0.5958], ["Ga", 0.3423, 0.1796, 0.5978], ["Ga", 0.5077, 0.5063, 0.6008], ["Ga", 0.666, 0.827, 0.5983], ["Ga", 0.522, 0.0072, 0.5967], ["Ga", 0.6821, 0.3434, 0.5962], ["Ga", 0.8427, 0.6638, 0.5985], ["Ga", 0.8248, 0.1589, 0.5973], ["N", 0.178, 0.6711, 0.5813], ["N", 0.348, 0.0103, 0.5864], ["N", 0.1659, 0.1587, 0.583], ["N", 0.339, 0.4984, 0.5835], ["N", 0.5072, 0.8366, 0.5825], ["N", 0.5106, 0.3423, 0.5851], ["N", 0.674, 0.6658, 0.585], ["N", 0.8378, 0.996, 0.5856], ["N", 0.6727, 0.1748, 0.581], ["N", 0.8454, 0.5048, 0.5815], ["N", 0.0064, 0.8329, 0.584], ["N", 0.0011, 0.3249, 0.5849], ["Ga", 0.168, 0.6675, 0.541], ["Ga", 0.3357, 0.0016, 0.5428], ["Ga", 0.1658, 0.1639, 0.5412], ["Ga", 0.3355, 0.501, 0.5415], ["Ga", 0.501, 0.834, 0.5414], ["Ga", 0.502, 0.3354, 0.5427], ["Ga", 0.6677, 0.6662, 0.5429], ["Ga", 0.834, 0.999, 0.5428], ["Ga", 0.667, 0.1679, 0.5407], ["Ga", 0.8344, 0.501, 0.5412], ["Ga", 0.0001, 0.8326, 0.5423], ["Ga", 0.9987, 0.332, 0.5417], ["N", 0.0, 0.5, 0.5283], ["N", 0.1667, 0.8333, 0.5283], ["N", 0.0, 0.0, 0.5283], ["N", 0.1667, 0.3333, 0.5283], ["N", 0.3333, 0.6667, 0.5283], ["N", 0.3333, 0.1667, 0.5283], ["N", 0.5, 0.5, 0.5283], ["N", 0.6667, 0.8333, 0.5283], ["N", 0.5, 0.0, 0.5283], ["N", 0.6667, 0.3333, 0.5283], ["N", 0.8333, 0.6667, 0.5283], ["N", 0.8333, 0.1667, 0.5283], ["Ga", 0.0, 0.5, 0.4867], ["Ga", 0.1667, 0.8333, 0.4867], ["Ga", 0.0, 0.0, 0.4867], ["Ga", 0.1667, 0.3333, 0.4867], ["Ga", 0.3333, 0.6667, 0.4867], ["Ga", 0.3333, 0.1667, 0.4867], ["Ga", 0.5, 0.5, 0.4867], ["Ga", 0.6667, 0.8333, 0.4867], ["Ga", 0.5, 0.0, 0.4867], ["Ga", 0.6667, 0.3333, 0.4867], ["Ga", 0.8333, 0.6667, 0.4867], ["Ga", 0.8333, 0.1667, 0.4867], ["N", 0.1667, 0.6667, 0.4731], ["N", 0.3333, 1.0, 0.4731], ["N", 0.1667, 0.1667, 0.4731], ["N", 0.3333, 0.5, 0.4731], ["N", 0.5, 0.8333, 0.4731], ["N", 0.5, 0.3333, 0.4731], ["N", 0.6667, 0.6667, 0.4731], ["N", 0.8333, 1.0, 0.4731], ["N", 0.6667, 0.1667, 0.4731], ["N", 0.8333, 0.5, 0.4731], ["N", 0.0, 0.8333, 0.4731], ["N", 1.0, 0.3333, 0.4731], ["Ga", 0.1667, 0.6667, 0.4314], ["Ga", 0.3333, 1.0, 0.4314], ["Ga", 0.1667, 0.1667, 0.4314], ["Ga", 0.3333, 0.5, 0.4314], ["Ga", 0.5, 0.8333, 0.4314], ["Ga", 0.5, 0.3333, 0.4314], ["Ga", 0.6667, 0.6667, 0.4314], ["Ga", 0.8333, 1.0, 0.4314], ["Ga", 0.6667, 0.1667, 0.4314], ["Ga", 0.8333, 0.5, 0.4314], ["Ga", 0.0, 0.8333, 0.4314], ["Ga", 1.0, 0.3333, 0.4314], ["N", 0.0, 0.5, 0.4178], ["N", 0.1667, 0.8333, 0.4178], ["N", 0.0, 0.0, 0.4178], ["N", 0.1667, 0.3333, 0.4178], ["N", 0.3333, 0.6667, 0.4178], ["N", 0.3333, 0.1667, 0.4178], ["N", 0.5, 0.5, 0.4178], ["N", 0.6667, 0.8333, 0.4178], ["N", 0.5, 0.0, 0.4178], ["N", 0.6667, 0.3333, 0.4178], ["N", 0.8333, 0.6667, 0.4178], ["N", 0.8333, 0.1667, 0.4178], ["Ga", 0.0, 0.5, 0.3761], ["Ga", 0.1667, 0.8333, 0.3761], ["Ga", 0.0, 0.0, 0.3761], ["Ga", 0.1667, 0.3333, 0.3761], ["Ga", 0.3333, 0.6667, 0.3761], ["Ga", 0.3333, 0.1667, 0.3761], ["Ga", 0.5, 0.5, 0.3761], ["Ga", 0.6667, 0.8333, 0.3761], ["Ga", 0.5, 0.0, 0.3761], ["Ga", 0.6667, 0.3333, 0.3761], ["Ga", 0.8333, 0.6667, 0.3761], ["Ga", 0.8333, 0.1667, 0.3761], ["N", 0.1667, 0.6667, 0.3625], ["N", 0.3333, 1.0, 0.3625], ["N", 0.1667, 0.1667, 0.3625], ["N", 0.3333, 0.5, 0.3625], ["N", 0.5, 0.8333, 0.3625], ["N", 0.5, 0.3333, 0.3625], ["N", 0.6667, 0.6667, 0.3625], ["N", 0.8333, 1.0, 0.3625], ["N", 0.6667, 0.1667, 0.3625], ["N", 0.8333, 0.5, 0.3625], ["N", 0.0, 0.8333, 0.3625], ["N", 1.0, 0.3333, 0.3625], ["H", 0.3333, 1.0, 0.3408], ["H", 0.1667, 0.1667, 0.3408], ["H", 0.3333, 0.5, 0.3408], ["H", 0.5, 0.8333, 0.3408], ["H", 0.6667, 0.6667, 0.3408], ["H", 0.6667, 0.1667, 0.3408], ["H", 0.8333, 0.5, 0.3408], ["H", 0.0, 0.8333, 0.3408], ["H", 1.0, 0.3333, 0.3408], ["Ga", 0.0035, 0.494, 0.9995], ["Ga", 0.1614, 0.8245, 0.0004], ["Ga", 0.0009, 0.9964, 0.0009], ["Ga", 0.1535, 0.3182, 0.9991], ["Ga", 0.333, 0.6572, 0.0017], ["Ga", 0.3326, 0.1619, 0.9966], ["Ga", 0.4994, 0.4945, 0.0065], ["Ga", 0.6641, 0.8318, 0.0023], ["Ga", 0.4919, 0.9866, 0.9936], ["Ga", 0.6711, 0.3296, 0.0057], ["Ga", 0.8338, 0.66, 0.0007], ["Ga", 0.8498, 0.1703, 0.0001], ["N", 0.166, 0.6593, 0.0152], ["N", 0.3336, 0.9968, 0.0116], ["N", 0.1699, 0.1636, 0.0136], ["N", 0.3278, 0.4853, 0.0132], ["N", 0.4965, 0.8308, 0.0141], ["N", 0.5024, 0.3281, 0.0135], ["N", 0.6665, 0.6625, 0.0139], ["N", 0.8343, 0.9993, 0.0139], ["N", 0.668, 0.1574, 0.0083], ["N", 0.8362, 0.4936, 0.0151], ["N", 0.9972, 0.8295, 0.0141], ["N", 0.0014, 0.3334, 0.0161], ["Ga", 0.1661, 0.6659, 0.0557], ["Ga", 0.3334, 0.9993, 0.0537], ["Ga", 0.1677, 0.1668, 0.0549], ["Ga", 0.3305, 0.4981, 0.0559], ["Ga", 0.4987, 0.8338, 0.0552], ["Ga", 0.4985, 0.3308, 0.0564], ["Ga", 0.6683, 0.6676, 0.0562], ["Ga", 0.8344, 0.0004, 0.0556], ["Ga", 0.6661, 0.1626, 0.055], ["Ga", 0.8359, 0.5007, 0.0563], ["Ga", 0.0008, 0.8336, 0.0555], ["Ga", 0.0005, 0.3345, 0.0565], ["N", 0.0, 0.5, 0.0689], ["N", 0.1667, 0.8333, 0.0689], ["N", 0.0, 0.0, 0.0689], ["N", 0.1667, 0.3333, 0.0689], ["N", 0.3333, 0.6667, 0.0689], ["N", 0.3333, 0.1667, 0.0689], ["N", 0.5, 0.5, 0.0689], ["N", 0.6667, 0.8333, 0.0689], ["N", 0.5, 0.0, 0.0689], ["N", 0.6667, 0.3333, 0.0689], ["N", 0.8333, 0.6667, 0.0689], ["N", 0.8333, 0.1667, 0.0689], ["Ga", 0.0, 0.5, 0.1106], ["Ga", 0.1667, 0.8333, 0.1106], ["Ga", 0.0, 0.0, 0.1106], ["Ga", 0.1667, 0.3333, 0.1106], ["Ga", 0.3333, 0.6667, 0.1106], ["Ga", 0.3333, 0.1667, 0.1106], ["Ga", 0.5, 0.5, 0.1106], ["Ga", 0.6667, 0.8333, 0.1106], ["Ga", 0.5, 0.0, 0.1106], ["Ga", 0.6667, 0.3333, 0.1106], ["Ga", 0.8333, 0.6667, 0.1106], ["Ga", 0.8333, 0.1667, 0.1106], ["N", 0.1667, 0.6667, 0.1242], ["N", 0.3333, 1.0, 0.1242], ["N", 0.1667, 0.1667, 0.1242], ["N", 0.3333, 0.5, 0.1242], ["N", 0.5, 0.8333, 0.1242], ["N", 0.5, 0.3333, 0.1242], ["N", 0.6667, 0.6667, 0.1242], ["N", 0.8333, 1.0, 0.1242], ["N", 0.6667, 0.1667, 0.1242], ["N", 0.8333, 0.5, 0.1242], ["N", 0.0, 0.8333, 0.1242], ["N", 1.0, 0.3333, 0.1242], ["Ga", 0.1667, 0.6667, 0.1659], ["Ga", 0.3333, 1.0, 0.1659], ["Ga", 0.1667, 0.1667, 0.1659], ["Ga", 0.3333, 0.5, 0.1659], ["Ga", 0.5, 0.8333, 0.1659], ["Ga", 0.5, 0.3333, 0.1659], ["Ga", 0.6667, 0.6667, 0.1659], ["Ga", 0.8333, 1.0, 0.1659], ["Ga", 0.6667, 0.1667, 0.1659], ["Ga", 0.8333, 0.5, 0.1659], ["Ga", 0.0, 0.8333, 0.1659], ["Ga", 1.0, 0.3333, 0.1659], ["N", 0.0, 0.5, 0.1795], ["N", 0.1667, 0.8333, 0.1795], ["N", 0.0, 0.0, 0.1795], ["N", 0.1667, 0.3333, 0.1795], ["N", 0.3333, 0.6667, 0.1795], ["N", 0.3333, 0.1667, 0.1795], ["N", 0.5, 0.5, 0.1795], ["N", 0.6667, 0.8333, 0.1795], ["N", 0.5, 0.0, 0.1795], ["N", 0.6667, 0.3333, 0.1795], ["N", 0.8333, 0.6667, 0.1795], ["N", 0.8333, 0.1667, 0.1795], ["Ga", 0.0, 0.5, 0.2211], ["Ga", 0.1667, 0.8333, 0.2211], ["Ga", 0.0, 0.0, 0.2211], ["Ga", 0.1667, 0.3333, 0.2211], ["Ga", 0.3333, 0.6667, 0.2211], ["Ga", 0.3333, 0.1667, 0.2211], ["Ga", 0.5, 0.5, 0.2211], ["Ga", 0.6667, 0.8333, 0.2211], ["Ga", 0.5, 0.0, 0.2211], ["Ga", 0.6667, 0.3333, 0.2211], ["Ga", 0.8333, 0.6667, 0.2211], ["Ga", 0.8333, 0.1667, 0.2211], ["N", 0.1667, 0.6667, 0.2348], ["N", 0.3333, 1.0, 0.2348], ["N", 0.1667, 0.1667, 0.2348], ["N", 0.3333, 0.5, 0.2348], ["N", 0.5, 0.8333, 0.2348], ["N", 0.5, 0.3333, 0.2348], ["N", 0.6667, 0.6667, 0.2348], ["N", 0.8333, 1.0, 0.2348], ["N", 0.6667, 0.1667, 0.2348], ["N", 0.8333, 0.5, 0.2348], ["N", 0.0, 0.8333, 0.2348], ["N", 1.0, 0.3333, 0.2348], ["H", 0.3333, 1.0, 0.2565], ["H", 0.1667, 0.1667, 0.2565], ["H", 0.3333, 0.5, 0.2565], ["H", 0.5, 0.8333, 0.2565], ["H", 0.6667, 0.6667, 0.2565], ["H", 0.6667, 0.1667, 0.2565], ["H", 0.8333, 0.5, 0.2565], ["H", 0.0, 0.8333, 0.2565], ["H", 1.0, 0.3333, 0.2565], ["B", 0.0339, 0.79, 0.8993], ["B", 0.7618, 0.6367, 0.7661], ["O", 0.9413, 0.2351, 0.8414], ["B", 0.1237, 0.3126, 0.6869], ["Si", 0.1278, 0.0963, 0.7543], ["Si", 0.6331, 0.1648, 0.8498], ["Si", 0.4813, 0.5048, 0.7629], ["N", 0.2861, 0.4004, 0.687], ["N", 0.8491, 0.6242, 0.9632], ["Si", 0.5387, 0.3439, 0.7853], ["O", 0.2812, 0.9263, 0.7548], ["N", 0.0162, 0.9414, 0.7446], ["N", 0.7384, 0.3532, 0.6348], ["N", 0.6973, 0.5223, 0.8668], ["Si", 0.5431, 0.8024, 0.7687], ["N", 0.5919, 0.8838, 0.9123], ["B", 0.5106, 0.4965, 0.9214], ["B", 0.0732, 0.401, 0.9479], ["N", 0.2971, 0.7559, 0.9148], ["Si", 0.0544, 0.647, 0.6966], ["O", 0.7634, 0.7557, 0.8411], ["N", 0.503, 0.1795, 0.7714], ["N", 0.4252, 0.8021, 0.7423], ["N", 0.2528, 0.4209, 0.8735], ["N", 0.0858, 0.179, 0.6738], ["N", 0.0086, 0.91, 0.8995], ["B", 0.9599, 0.2933, 0.7293], ["B", 0.9102, 0.8191, 0.7553], ["N", 0.3565, 0.2004, 0.9582], ["N", 0.575, 0.8491, 0.8043], ["B", 0.4915, 0.307, 0.8419], ["B", 0.393, 0.5378, 0.7035], ["N", 0.8104, 0.3413, 0.8514], ["N", 0.495, 0.533, 0.6421], ["N", 0.9135, 0.4952, 0.6839], ["O", 0.8287, 0.9606, 0.8845], ["O", 0.5766, 0.8434, 0.8554], ["N", 0.2479, 0.0369, 0.6726], ["O", 0.8563, 0.6341, 0.6369], ["N", 0.0303, 0.9825, 0.6432], ["B", 0.2694, 0.8289, 0.8937], ["Si", 0.1873, 0.1291, 0.655], ["N", 0.5002, 0.2019, 0.86], ["N", 0.3034, 0.2556, 0.6336], ["B", 0.093, 0.5515, 0.7508], ["N", 0.7117, 0.1137, 0.8762], ["N", 0.2861, 0.1705, 0.7348], ["Si", 0.6159, 0.7709, 0.9338], ["Si", 0.1904, 0.6668, 0.6458], ["N", 0.3994, 0.361, 0.8472], ["N", 0.8263, 0.0129, 0.668], ["Si", 0.4597, 0.9155, 0.9188], ["O", 0.0079, 0.0242, 0.9626], ["Si", 0.6735, 0.9421, 0.8806], ["B", 0.2428, 0.3091, 0.7912], ["O", 0.1958, 0.6719, 0.6803], ["N", 0.4362, 0.9358, 0.9543], ["Si", 0.8009, 0.6488, 0.9307], ["O", 0.8527, 0.6071, 0.8295], ["Si", 0.4194, 0.1306, 0.6828], ["O", 0.2288, 0.0371, 0.8507], ["B", 0.0419, 0.1429, 0.9483], ["O", 0.6105, 0.9648, 0.6954], ["O", 0.0652, 0.1172, 0.8438], ["N", 0.8512, 0.1369, 0.7284], ["Si", 0.3216, 0.4616, 0.8378], ["N", 0.6919, 0.0695, 0.631], ["N", 0.6459, 0.1068, 0.8176], ["N", 0.6331, 0.8181, 0.6388], ["O", 0.0743, 0.1422, 0.9196], ["N", 0.3142, 0.6408, 0.9627], ["Si", 0.355, 0.3157, 0.7134], ["N", 0.1416, 0.7716, 0.9617], ["Si", 0.4001, 0.3814, 0.6586], ["B", 0.106, 0.0184, 0.8394], ["B", 0.9019, 0.3313, 0.8273], ["O", 0.4787, 0.6373, 0.7739], ["O", 0.1454, 0.8073, 0.8833], ["B", 0.7103, 0.96, 0.6464], ["N", 0.4567, 0.4037, 0.8972], ["N", 0.03, 0.3502, 0.701], ["N", 0.0404, 0.2643, 0.9624], ["B", 0.3277, 0.5612, 0.9396], ["Si", 0.2592, 0.7689, 0.7493], ["N", 0.178, 0.813, 0.636], ["Si", 0.88, 0.5064, 0.6472], ["Si", 0.3835, 0.0886, 0.7445], ["N", 0.3403, 0.6707, 0.636], ["N", 0.3976, 0.962, 0.8879], ["O", 0.2214, 0.3914, 0.8112], ["O", 0.0209, 0.9067, 0.823], ["Si", 0.8765, 0.2555, 0.873], ["N", 0.8356, 0.0043, 0.817], ["O", 0.5169, 0.1214, 0.6584], ["N", 0.9935, 0.3984, 0.7509], ["O", 0.191, 0.6314, 0.7721], ["Si", 0.7491, 0.4486, 0.84], ["B", 0.9498, 0.1125, 0.8317], ["B", 0.3209, 0.1573, 0.9327], ["O", 0.0081, 0.3378, 0.893], ["N", 0.7666, 0.7785, 0.9205], ["Si", 0.7776, 0.0884, 0.6948], ["B", 0.6094, 0.4705, 0.8919], ["B", 0.6959, 0.0004, 0.8052], ["O", 0.7626, 0.3184, 0.7703], ["N", 0.7118, 0.0575, 0.7745], ["B", 0.3612, 0.3827, 0.8757], ["N", 0.6015, 0.3534, 0.8194], ["Si", 0.2848, 0.7689, 0.9506], ["B", 0.9648, 0.0512, 0.6629], ["B", 0.7553, 0.0245, 0.7483], ["N", 0.0044, 0.4771, 0.9575], ["O", 0.0313, 0.7764, 0.6861], ["N", 0.7884, 0.2347, 0.6804], ["N", 0.6744, 0.8728, 0.7416], ["Si", 0.5419, 0.8245, 0.7153], ["Si", 0.6847, 0.2006, 0.6512], ["Si", 0.6486, 0.1658, 0.7828], ["N", 0.9479, 0.4007, 0.8036], ["N", 0.823, 0.7695, 0.7825], ["N", 0.4183, 0.4772, 0.7286], ["O", 0.6554, 0.8376, 0.9645], ["B", 0.9132, 0.3654, 0.6877], ["N", 0.2653, 0.105, 0.9057], ["N", 0.949, 0.6635, 0.9148], ["O", 0.455, 0.0891, 0.7138], ["N", 0.4702, 0.6768, 0.6916], ["O", 0.4266, 0.6279, 0.8332], ["N", 0.4488, 0.3013, 0.6855], ["N", 0.1084, 0.6553, 0.7304], ["B", 0.7726, 0.6427, 0.8477], ["N", 0.392, 0.3607, 0.7837], ["B", 0.9039, 0.3715, 0.7758], ["B", 0.1119, 0.0501, 0.9075], ["B", 0.8646, 0.8834, 0.9019], ["Si", 0.8579, 0.8572, 0.8136], ["Si", 0.3446, 0.0758, 0.876], ["Si", 0.9962, 0.6279, 0.9488], ["Si", 0.1135, 0.879, 0.6597], ["B", 0.1597, 0.4077, 0.8971], ["N", 0.6351, 0.5027, 0.7677], ["O", 0.846, 0.6839, 0.7423], ["N", 0.1948, 0.4532, 0.9263], ["N", 0.1262, 0.1936, 0.78], ["N", 0.4733, 0.5939, 0.933], ["N", 0.6483, 0.508, 0.9212], ["B", 0.5243, 0.7685, 0.8303], ["N", 0.0354, 0.5235, 0.6344], ["Si", 0.485, 0.6802, 0.6524]]}, "structure_after_r2scan": {"lattice_angstrom": [[9.567, 5.524, 0.0], [-9.567, 5.524, 0.0], [0.0, 0.0, 46.978]], "sites_fractional": [["Ga", 0.0079, 0.5024, 0.5956], ["Ga", 0.1716, 0.8356, 0.5967], ["Ga", 0.9966, 0.9922, 0.5989], ["Ga", 0.1756, 0.3274, 0.5964], ["Ga", 0.3354, 0.6697, 0.5962], ["Ga", 0.3356, 0.1788, 0.5975], ["Ga", 0.5031, 0.5089, 0.6014], ["Ga", 0.6605, 0.827, 0.5987], ["Ga", 0.5193, 0.0077, 0.598], ["Ga", 0.6772, 0.3433, 0.596], ["Ga", 0.8386, 0.6638, 0.5981], ["Ga", 0.8199, 0.1602, 0.5977], ["N", 0.1727, 0.6711, 0.5815], ["N", 0.3449, 0.0108, 0.5866], ["N", 0.1612, 0.1567, 0.5825], ["N", 0.335, 0.499, 0.5838], ["N", 0.5026, 0.8367, 0.5826], ["N", 0.5048, 0.3428, 0.5855], ["N", 0.6702, 0.6667, 0.5851], ["N", 0.8316, 0.9966, 0.5858], ["N", 0.6689, 0.1752, 0.5808], ["N", 0.8417, 0.5043, 0.5813], ["N", 0.0015, 0.8335, 0.5838], ["N", 0.0011, 0.3246, 0.586], ["Ga", 0.1676, 0.6674, 0.5412], ["Ga", 0.3359, 0.0019, 0.5432], ["Ga", 0.1651, 0.1645, 0.5415], ["Ga", 0.3342, 0.5002, 0.5423], ["Ga", 0.5003, 0.8341, 0.5418], ["Ga", 0.5011, 0.3356, 0.5429], ["Ga", 0.667, 0.6663, 0.543], ["Ga", 0.8332, 0.9992, 0.543], ["Ga", 0.6666, 0.1677, 0.5408], ["Ga", 0.8344, 0.501, 0.5412], ["Ga", 0.9996, 0.833, 0.5424], ["Ga", 0.9997, 0.3316, 0.5428], ["N", 0.0, 0.5, 0.5283], ["N", 0.1667, 0.8333, 0.5283], ["N", 0.0, 0.0, 0.5283], ["N", 0.1667, 0.3333, 0.5283], ["N", 0.3333, 0.6667, 0.5283], ["N", 0.3333, 0.1667, 0.5283], ["N", 0.5, 0.5, 0.5283], ["N", 0.6667, 0.8333, 0.5283], ["N", 0.5, 0.0, 0.5283], ["N", 0.6667, 0.3333, 0.5283], ["N", 0.8333, 0.6667, 0.5283], ["N", 0.8333, 0.1667, 0.5283], ["Ga", 0.0, 0.5, 0.4867], ["Ga", 0.1667, 0.8333, 0.4867], ["Ga", 0.0, 0.0, 0.4867], ["Ga", 0.1667, 0.3333, 0.4867], ["Ga", 0.3333, 0.6667, 0.4867], ["Ga", 0.3333, 0.1667, 0.4867], ["Ga", 0.5, 0.5, 0.4867], ["Ga", 0.6667, 0.8333, 0.4867], ["Ga", 0.5, 0.0, 0.4867], ["Ga", 0.6667, 0.3333, 0.4867], ["Ga", 0.8333, 0.6667, 0.4867], ["Ga", 0.8333, 0.1667, 0.4867], ["N", 0.1667, 0.6667, 0.4731], ["N", 0.3333, 1.0, 0.4731], ["N", 0.1667, 0.1667, 0.4731], ["N", 0.3333, 0.5, 0.4731], ["N", 0.5, 0.8333, 0.4731], ["N", 0.5, 0.3333, 0.4731], ["N", 0.6667, 0.6667, 0.4731], ["N", 0.8333, 1.0, 0.4731], ["N", 0.6667, 0.1667, 0.4731], ["N", 0.8333, 0.5, 0.4731], ["N", 0.0, 0.8333, 0.4731], ["N", 1.0, 0.3333, 0.4731], ["Ga", 0.1667, 0.6667, 0.4314], ["Ga", 0.3333, 1.0, 0.4314], ["Ga", 0.1667, 0.1667, 0.4314], ["Ga", 0.3333, 0.5, 0.4314], ["Ga", 0.5, 0.8333, 0.4314], ["Ga", 0.5, 0.3333, 0.4314], ["Ga", 0.6667, 0.6667, 0.4314], ["Ga", 0.8333, 1.0, 0.4314], ["Ga", 0.6667, 0.1667, 0.4314], ["Ga", 0.8333, 0.5, 0.4314], ["Ga", 0.0, 0.8333, 0.4314], ["Ga", 1.0, 0.3333, 0.4314], ["N", 0.0, 0.5, 0.4178], ["N", 0.1667, 0.8333, 0.4178], ["N", 0.0, 0.0, 0.4178], ["N", 0.1667, 0.3333, 0.4178], ["N", 0.3333, 0.6667, 0.4178], ["N", 0.3333, 0.1667, 0.4178], ["N", 0.5, 0.5, 0.4178], ["N", 0.6667, 0.8333, 0.4178], ["N", 0.5, 0.0, 0.4178], ["N", 0.6667, 0.3333, 0.4178], ["N", 0.8333, 0.6667, 0.4178], ["N", 0.8333, 0.1667, 0.4178], ["Ga", 0.0, 0.5, 0.3761], ["Ga", 0.1667, 0.8333, 0.3761], ["Ga", 0.0, 0.0, 0.3761], ["Ga", 0.1667, 0.3333, 0.3761], ["Ga", 0.3333, 0.6667, 0.3761], ["Ga", 0.3333, 0.1667, 0.3761], ["Ga", 0.5, 0.5, 0.3761], ["Ga", 0.6667, 0.8333, 0.3761], ["Ga", 0.5, 0.0, 0.3761], ["Ga", 0.6667, 0.3333, 0.3761], ["Ga", 0.8333, 0.6667, 0.3761], ["Ga", 0.8333, 0.1667, 0.3761], ["N", 0.1667, 0.6667, 0.3625], ["N", 0.3333, 1.0, 0.3625], ["N", 0.1667, 0.1667, 0.3625], ["N", 0.3333, 0.5, 0.3625], ["N", 0.5, 0.8333, 0.3625], ["N", 0.5, 0.3333, 0.3625], ["N", 0.6667, 0.6667, 0.3625], ["N", 0.8333, 1.0, 0.3625], ["N", 0.6667, 0.1667, 0.3625], ["N", 0.8333, 0.5, 0.3625], ["N", 0.0, 0.8333, 0.3625], ["N", 1.0, 0.3333, 0.3625], ["H", 0.3333, 1.0, 0.3408], ["H", 0.1667, 0.1667, 0.3408], ["H", 0.3333, 0.5, 0.3408], ["H", 0.5, 0.8333, 0.3408], ["H", 0.6667, 0.6667, 0.3408], ["H", 0.6667, 0.1667, 0.3408], ["H", 0.8333, 0.5, 0.3408], ["H", 0.0, 0.8333, 0.3408], ["H", 1.0, 0.3333, 0.3408], ["Ga", 0.0018, 0.4983, 0.9992], ["Ga", 0.1578, 0.8272, 0.0002], ["Ga", 0.9981, 0.9987, 0.0005], ["Ga", 0.1517, 0.3219, 0.9989], ["Ga", 0.3305, 0.6611, 0.0009], ["Ga", 0.3296, 0.1654, 0.9959], ["Ga", 0.4974, 0.4963, 0.005], ["Ga", 0.662, 0.836, 0.0016], ["Ga", 0.4887, 0.9889, 0.993], ["Ga", 0.6712, 0.3337, 0.0044], ["Ga", 0.8302, 0.6631, 0.0005], ["Ga", 0.8536, 0.176, 0.9973], ["N", 0.1643, 0.6633, 0.0152], ["N", 0.3307, 1.0, 0.0115], ["N", 0.1669, 0.1663, 0.0135], ["N", 0.3267, 0.4889, 0.0128], ["N", 0.494, 0.8334, 0.014], ["N", 0.5014, 0.3304, 0.0132], ["N", 0.6633, 0.6657, 0.0136], ["N", 0.8326, 0.0032, 0.0135], ["N", 0.6685, 0.1612, 0.0076], ["N", 0.8352, 0.4979, 0.015], ["N", 0.9943, 0.8322, 0.0142], ["N", 0.0004, 0.3376, 0.016], ["Ga", 0.1658, 0.6661, 0.0555], ["Ga", 0.3332, 0.9999, 0.0534], ["Ga", 0.1673, 0.167, 0.0546], ["Ga", 0.3303, 0.4984, 0.0554], ["Ga", 0.4983, 0.8341, 0.0548], ["Ga", 0.4987, 0.3312, 0.0558], ["Ga", 0.6677, 0.6679, 0.0557], ["Ga", 0.834, 0.0013, 0.055], ["Ga", 0.6666, 0.1629, 0.054], ["Ga", 0.8356, 0.5008, 0.056], ["Ga", 0.0003, 0.834, 0.0553], ["Ga", 0.0001, 0.3346, 0.0561], ["N", 0.0, 0.5, 0.0689], ["N", 0.1667, 0.8333, 0.0689], ["N", 0.0, 0.0, 0.0689], ["N", 0.1667, 0.3333, 0.0689], ["N", 0.3333, 0.6667, 0.0689], ["N", 0.3333, 0.1667, 0.0689], ["N", 0.5, 0.5, 0.0689], ["N", 0.6667, 0.8333, 0.0689], ["N", 0.5, 0.0, 0.0689], ["N", 0.6667, 0.3333, 0.0689], ["N", 0.8333, 0.6667, 0.0689], ["N", 0.8333, 0.1667, 0.0689], ["Ga", 0.0, 0.5, 0.1106], ["Ga", 0.1667, 0.8333, 0.1106], ["Ga", 0.0, 0.0, 0.1106], ["Ga", 0.1667, 0.3333, 0.1106], ["Ga", 0.3333, 0.6667, 0.1106], ["Ga", 0.3333, 0.1667, 0.1106], ["Ga", 0.5, 0.5, 0.1106], ["Ga", 0.6667, 0.8333, 0.1106], ["Ga", 0.5, 0.0, 0.1106], ["Ga", 0.6667, 0.3333, 0.1106], ["Ga", 0.8333, 0.6667, 0.1106], ["Ga", 0.8333, 0.1667, 0.1106], ["N", 0.1667, 0.6667, 0.1242], ["N", 0.3333, 1.0, 0.1242], ["N", 0.1667, 0.1667, 0.1242], ["N", 0.3333, 0.5, 0.1242], ["N", 0.5, 0.8333, 0.1242], ["N", 0.5, 0.3333, 0.1242], ["N", 0.6667, 0.6667, 0.1242], ["N", 0.8333, 1.0, 0.1242], ["N", 0.6667, 0.1667, 0.1242], ["N", 0.8333, 0.5, 0.1242], ["N", 0.0, 0.8333, 0.1242], ["N", 1.0, 0.3333, 0.1242], ["Ga", 0.1667, 0.6667, 0.1659], ["Ga", 0.3333, 1.0, 0.1659], ["Ga", 0.1667, 0.1667, 0.1659], ["Ga", 0.3333, 0.5, 0.1659], ["Ga", 0.5, 0.8333, 0.1659], ["Ga", 0.5, 0.3333, 0.1659], ["Ga", 0.6667, 0.6667, 0.1659], ["Ga", 0.8333, 1.0, 0.1659], ["Ga", 0.6667, 0.1667, 0.1659], ["Ga", 0.8333, 0.5, 0.1659], ["Ga", 0.0, 0.8333, 0.1659], ["Ga", 1.0, 0.3333, 0.1659], ["N", 0.0, 0.5, 0.1795], ["N", 0.1667, 0.8333, 0.1795], ["N", 0.0, 0.0, 0.1795], ["N", 0.1667, 0.3333, 0.1795], ["N", 0.3333, 0.6667, 0.1795], ["N", 0.3333, 0.1667, 0.1795], ["N", 0.5, 0.5, 0.1795], ["N", 0.6667, 0.8333, 0.1795], ["N", 0.5, 0.0, 0.1795], ["N", 0.6667, 0.3333, 0.1795], ["N", 0.8333, 0.6667, 0.1795], ["N", 0.8333, 0.1667, 0.1795], ["Ga", 0.0, 0.5, 0.2211], ["Ga", 0.1667, 0.8333, 0.2211], ["Ga", 0.0, 0.0, 0.2211], ["Ga", 0.1667, 0.3333, 0.2211], ["Ga", 0.3333, 0.6667, 0.2211], ["Ga", 0.3333, 0.1667, 0.2211], ["Ga", 0.5, 0.5, 0.2211], ["Ga", 0.6667, 0.8333, 0.2211], ["Ga", 0.5, 0.0, 0.2211], ["Ga", 0.6667, 0.3333, 0.2211], ["Ga", 0.8333, 0.6667, 0.2211], ["Ga", 0.8333, 0.1667, 0.2211], ["N", 0.1667, 0.6667, 0.2348], ["N", 0.3333, 1.0, 0.2348], ["N", 0.1667, 0.1667, 0.2348], ["N", 0.3333, 0.5, 0.2348], ["N", 0.5, 0.8333, 0.2348], ["N", 0.5, 0.3333, 0.2348], ["N", 0.6667, 0.6667, 0.2348], ["N", 0.8333, 1.0, 0.2348], ["N", 0.6667, 0.1667, 0.2348], ["N", 0.8333, 0.5, 0.2348], ["N", 0.0, 0.8333, 0.2348], ["N", 1.0, 0.3333, 0.2348], ["H", 0.3333, 1.0, 0.2565], ["H", 0.1667, 0.1667, 0.2565], ["H", 0.3333, 0.5, 0.2565], ["H", 0.5, 0.8333, 0.2565], ["H", 0.6667, 0.6667, 0.2565], ["H", 0.6667, 0.1667, 0.2565], ["H", 0.8333, 0.5, 0.2565], ["H", 0.0, 0.8333, 0.2565], ["H", 1.0, 0.3333, 0.2565], ["B", 0.0226, 0.7982, 0.8987], ["B", 0.7401, 0.645, 0.7658], ["O", 0.9251, 0.2503, 0.8388], ["B", 0.1052, 0.3165, 0.6875], ["Si", 0.1038, 0.1053, 0.7544], ["Si", 0.6175, 0.1758, 0.85], ["Si", 0.4596, 0.5124, 0.7629], ["N", 0.2671, 0.4099, 0.686], ["N", 0.834, 0.6245, 0.9628], ["Si", 0.5164, 0.3511, 0.7848], ["O", 0.2585, 0.9293, 0.7546], ["N", 0.9914, 0.9511, 0.7448], ["N", 0.7281, 0.355, 0.6346], ["N", 0.6817, 0.5302, 0.8657], ["Si", 0.5246, 0.8121, 0.7692], ["N", 0.5824, 0.8957, 0.9123], ["B", 0.5001, 0.5049, 0.9203], ["B", 0.0607, 0.4038, 0.9476], ["N", 0.2854, 0.7644, 0.9145], ["Si", 0.038, 0.6508, 0.6969], ["O", 0.7447, 0.7653, 0.8412], ["N", 0.4755, 0.1832, 0.7716], ["N", 0.4048, 0.8075, 0.7421], ["N", 0.2384, 0.4309, 0.8732], ["N", 0.0685, 0.1824, 0.6742], ["N", 0.9958, 0.9172, 0.899], ["B", 0.9403, 0.2976, 0.7306], ["B", 0.8873, 0.8268, 0.7553], ["N", 0.3453, 0.2183, 0.9584], ["N", 0.5557, 0.8561, 0.8049], ["B", 0.4775, 0.3192, 0.8416], ["B", 0.3724, 0.5441, 0.7034], ["N", 0.7926, 0.3516, 0.852], ["N", 0.4822, 0.5371, 0.642], ["N", 0.8981, 0.4986, 0.684], ["O", 0.8162, 0.9682, 0.8841], ["O", 0.5591, 0.8513, 0.8559], ["N", 0.235, 0.0421, 0.6708], ["O", 0.8457, 0.6351, 0.6364], ["N", 0.015, 0.9859, 0.6429], ["B", 0.2574, 0.8393, 0.8936], ["Si", 0.1698, 0.1342, 0.655], ["N", 0.485, 0.2137, 0.86], ["N", 0.278, 0.2652, 0.6325], ["B", 0.072, 0.556, 0.7519], ["N", 0.7003, 0.1232, 0.8756], ["N", 0.2621, 0.1737, 0.7344], ["Si", 0.605, 0.7796, 0.933], ["Si", 0.1789, 0.6696, 0.6464], ["N", 0.3835, 0.3715, 0.8466], ["N", 0.8103, 0.0156, 0.6686], ["Si", 0.4477, 0.9236, 0.9182], ["O", 1.0, 0.027, 0.9625], ["Si", 0.662, 0.9521, 0.88], ["B", 0.2199, 0.3202, 0.7905], ["O", 0.1804, 0.6759, 0.6807], ["N", 0.4244, 0.9398, 0.9544], ["Si", 0.7879, 0.6541, 0.93], ["O", 0.8382, 0.622, 0.8288], ["Si", 0.4032, 0.137, 0.6829], ["O", 0.2111, 0.0497, 0.8513], ["B", 0.0282, 0.1444, 0.9481], ["O", 0.5936, 0.9693, 0.6952], ["O", 0.0498, 0.1324, 0.8423], ["N", 0.8327, 0.1413, 0.7292], ["Si", 0.3043, 0.4703, 0.8373], ["N", 0.6769, 0.0709, 0.6313], ["N", 0.6261, 0.1153, 0.8177], ["N", 0.6232, 0.8212, 0.6388], ["O", 0.0572, 0.1462, 0.9196], ["N", 0.3008, 0.6433, 0.9623], ["Si", 0.3336, 0.3204, 0.7137], ["N", 0.129, 0.7737, 0.9617], ["Si", 0.3785, 0.3882, 0.6589], ["B", 0.0887, 0.0313, 0.8391], ["B", 0.8771, 0.344, 0.8265], ["O", 0.4589, 0.6459, 0.7738], ["O", 0.1336, 0.8154, 0.8827], ["B", 0.6964, 0.9625, 0.647], ["N", 0.4431, 0.4113, 0.8966], ["N", 0.0136, 0.3542, 0.7022], ["N", 0.0236, 0.264, 0.9627], ["B", 0.3159, 0.565, 0.9389], ["Si", 0.2386, 0.7728, 0.7496], ["N", 0.1649, 0.8143, 0.6359], ["Si", 0.8685, 0.5077, 0.6474], ["Si", 0.3591, 0.0922, 0.7446], ["N", 0.3297, 0.6758, 0.6363], ["N", 0.3846, 0.9735, 0.8882], ["O", 0.2009, 0.4024, 0.8109], ["O", 0.003, 0.9183, 0.8231], ["Si", 0.8634, 0.2665, 0.8717], ["N", 0.8168, 0.0145, 0.8165], ["O", 0.5031, 0.1301, 0.6585], ["N", 0.9703, 0.4035, 0.752], ["O", 0.17, 0.6383, 0.7729], ["Si", 0.7378, 0.4602, 0.8372], ["B", 0.9337, 0.126, 0.8298], ["B", 0.3089, 0.1706, 0.9328], ["O", 0.9943, 0.3468, 0.8922], ["N", 0.7542, 0.7845, 0.9198], ["Si", 0.7616, 0.0914, 0.6957], ["B", 0.5956, 0.4774, 0.8909], ["B", 0.6752, 0.0076, 0.8055], ["O", 0.7334, 0.315, 0.7676], ["N", 0.6826, 0.0583, 0.7742], ["B", 0.3479, 0.3937, 0.8752], ["N", 0.5839, 0.3632, 0.8186], ["Si", 0.2733, 0.7729, 0.9502], ["B", 0.948, 0.0536, 0.6636], ["B", 0.7339, 0.0288, 0.7486], ["N", 0.9917, 0.4794, 0.9573], ["O", 0.0184, 0.7817, 0.6857], ["N", 0.7732, 0.238, 0.6809], ["N", 0.6547, 0.8777, 0.7416], ["Si", 0.5238, 0.8295, 0.7157], ["Si", 0.6708, 0.2038, 0.6518], ["Si", 0.6212, 0.1677, 0.7827], ["N", 0.9005, 0.4206, 0.8036], ["N", 0.8023, 0.7772, 0.7825], ["N", 0.3922, 0.4812, 0.7287], ["O", 0.6457, 0.845, 0.9641], ["B", 0.897, 0.3686, 0.6884], ["N", 0.2513, 0.1133, 0.9063], ["N", 0.9387, 0.6722, 0.9147], ["O", 0.4329, 0.0935, 0.714], ["N", 0.4557, 0.683, 0.6916], ["O", 0.407, 0.6368, 0.8334], ["N", 0.4235, 0.3036, 0.685], ["N", 0.0885, 0.6581, 0.7307], ["B", 0.7551, 0.652, 0.8473], ["N", 0.369, 0.3677, 0.7835], ["B", 0.8724, 0.3786, 0.7752], ["B", 0.098, 0.0562, 0.9074], ["B", 0.852, 0.8904, 0.9012], ["Si", 0.8386, 0.8663, 0.8137], ["Si", 0.3307, 0.0875, 0.8758], ["Si", 0.983, 0.6312, 0.9482], ["Si", 0.1006, 0.8826, 0.6593], ["B", 0.1454, 0.4138, 0.8965], ["N", 0.6129, 0.5102, 0.7672], ["O", 0.8242, 0.6927, 0.7419], ["N", 0.1815, 0.4551, 0.9263], ["N", 0.1013, 0.2099, 0.7782], ["N", 0.4627, 0.6018, 0.9324], ["N", 0.6365, 0.5122, 0.9204], ["B", 0.5056, 0.7764, 0.8307], ["N", 0.0252, 0.5249, 0.6348], ["Si", 0.4745, 0.6852, 0.6531]]}, "definitions": "The barrier for holes is the channel's valence edge less the insulator's, and that for electrons is the insulator's conduction edge less the channel's. By our own rule, the glass's valence edge passes over one filled level for every 20 anions, which in oxides usually puts it 0.2 to 0.7 eV under the highest, and with nitrogen can put it further. Its conduction edge passes over up to as many empty levels that are spread over fewer than ten atoms.", "run_times": ["r²SCAN and HSE06 on the channel's crystal (4 atoms): 11 s on 16 vCPUs (Intel Xeon).", "melt, quench and vibrations of the glass with PET-MAD, 6 runs (138 atoms): 3,521 to 3,657 s each on 4 vCPUs (AMD EPYC).", "r²SCAN relaxation of the glass in the DFT code, with no result, 2 runs: 239 to 408 s each on 16 vCPUs (AMD EPYC, Intel Xeon).", "r²SCAN relaxation of the glass in the DFT code, 4 runs (138 atoms): 131 to 384 s each on 16 vCPUs (AMD EPYC, Intel Xeon).", "levels of the glass in the DFT code, once with HSE06 and twice with dielectric-dependent PBE0, 4 runs (138 atoms): 196 to 480 s each on 16 vCPUs (AMD EPYC, Intel Xeon).", "melt and quench of the insulator on the channel with PET-MAD, 10 runs (317 atoms): 929 to 4,450 s each on 16 vCPUs (AMD EPYC, Intel Xeon).", "r²SCAN relaxation of the stack in the DFT code, 10 runs (407 atoms): 324 to 1,122 s each on 16 vCPUs (AMD EPYC, Intel Xeon)."]}